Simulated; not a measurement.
{"formula": "MgGa2SnAs4", "space_group": "I-42m", "property": "point defect", "of": {"defect": "Si on Ga's site"}, "method": {"name": "DD-RSH-CAM supercell at one k-point, with the atoms held where r²SCAN+rVV10 left them after a search in PBEsol, and corrected for its size", "program": "VASP 6.6.1, with our DFT code for the band gap and the permittivities, and pydefect 0.10.1 for the correction", "known_error": "Seventeen donors' levels were 0.19 eV from measured ones on average, but the six deeper than 0.1 eV were 0.4 off and the worst 1.7."}, "notes": ["Charges from +1 to −1 were calculated, in a supercell of 48 atoms whose images lie 10.9 Å apart. There, at one mean-value k-point, away from Γ, VASP relaxed twelve defect structures with PBEsol, and then, with r²SCAN+rVV10, the best at each charge that the defect held. A relaxation stops, often at its first step in the second functional, once it is predicted to gain under 4 meV more in the first or 8 meV in the second, and that gain is counted. One that runs out of steps may have up to 50 meV left. The size correction (after Kumagai and Oba) uses a static permittivity of 13.2 to 13.4 by axis.", "Only the nearest neighbours are listed, so longer bonds may be left out.", "A shallow level's depth isn't the hybrid's own, since the model takes its mass and permittivity from the study in r²SCAN.", "The remaining notes are on the crystal's structure and ground state.", "With spin–orbit coupling a gap in r²SCAN+rVV10 is usually too narrow, so it needn't be nearer the real one than the gap without."], "caution": "The crystal's structure or ground state is in some doubt; see the notes after the results.", "values": {"host_band_gap_eV": 1.32, "stable_charges": [1, 0], "transition_levels": [{"charges": "+1/0", "above_valence_band_eV": 1.32, "below_conduction_band_eV": 0.0, "kind": "shallow donor"}]}, "structure": {"cell": {"a": 5.819, "c": 11.735}, "sites": [["Mg", "2a", 0, 0, 0], ["Ga", "4d", 0, 0.5, 0.25], ["Sn", "2b", 0, 0, 0.5], ["As", "8i", 0.2471, 0.2471, 0.1333]], "relaxed_in": "r²SCAN+rVV10", "starting_structure": "a calculated one from the Alexandria database"}, "ground_state": {"method": "r²SCAN+rVV10", "program": "our DFT code", "energy_above_hull_meV_per_atom": 24, "magnetic_order": "none"}, "notes_on_the_results": {"notes": ["VASP then ran DD-RSH-CAM on two of the defect's structures and on the perfect cell, with the atoms held. Those are the states that were stable in r²SCAN or might become so, and the hybrid hasn't tested any other charge. The valence-band top is the perfect cell's highest level, moved by r²SCAN's step from its k-point to the true top, and the gap of 1.3 eV is DD-RSH-CAM's by our DFT code. These values leave out spin–orbit coupling, which narrows the ground state's gap by 0.10 eV. DD-RSH-CAM's share of exact exchange falls from 100% at short range to 9% at long range, which is the inverse of the crystal's electronic permittivity, and is half way between at 0.4 Å.", "As the Fermi level rises through the gap, the defect's charge goes from +1 to 0. (+1/0) is shallow: no deeper state of its electron was found, and a hydrogen-like model with a calculated band mass of 0.086 free-electron masses binds it by under 0.01 eV. No negative state was found to be stable in the gap.", "Counting from the valence-band top, the study from r²SCAN+rVV10's energies, in HSE06's gap of 1.2 eV, has (+1/0) shallow, under 0.01 eV from the conduction-band bottom by a hydrogen-like model.", "At a charge of +1, it has 4 As at 2.40 Å, where Ga had 4 As at 2.47 Å.", "The remaining notes are on the crystal's structure and ground state.", "At its size, the gap in r²SCAN+rVV10 is typically 20 to 40% too narrow, by our tests, and can be under half the real one."]}, "run_times": {"this_property": ["Our DFT code, r²SCAN DFPT permittivity and Born charges with their ground state (8 atoms, 147 k-points, further k-points of its own for the field's response): 46 s on 16 vCPUs (AMD EPYC).", "Our DFT code, RPA@r²SCAN dielectric matrix at one q-point with its ground state (8 atoms, 4 k-points, 829 empty bands, 150 eV screening cutoff): 29 s on 16 vCPUs (AMD EPYC).", "Our DFT code, DD-RSH-CAM single point (8 atoms, 75 k-points): 70 s on 16 vCPUs (Intel Xeon).", "Our DFT code, DD-RSH-CAM's screened stand-in single point with band energies (8 atoms, 75 k-points, bands at 1 k-point): 42 s on 16 vCPUs (Intel Xeon).", "Our DFT code, r²SCAN single point, 2 runs (8 atoms): 5 s (75 k-points) and 13 s (200 k-points) on 4 vCPUs (Intel Xeon).", "Our DFT code, r²SCAN single point with band energies, 3 runs (8 atoms): from 6 s (5×5×5 k-mesh, bands at 4 k-points) to 12 s (147 k-points, bands at 70 k-points) on 4 vCPUs, summing to 28 s.", "Our DFT code, HSE06 single point with band energies (8 atoms, 75 k-points, bands at 1 k-point): 58 s on 16 vCPUs (Intel Xeon).", "Our DFT code, r²SCAN DFPT Γ-point phonons, permittivity and Born charges with their ground state (8 atoms, 147 k-points, further k-points of its own for the field's response): 62 s on 16 vCPUs (AMD EPYC).", "pydefect, finite-size charge corrections, 12 runs: 2 to 3 s each on 4 vCPUs (Intel Xeon), summing to 25 s.", "Its runs, timed or not, include those on the perfect crystal, and the semilocal search for the defect's structures."]}}